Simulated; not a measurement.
{"formula": "Ba5SeS4", "space_group": "Immm", "property": "infrared spectrum", "method": {"name": "r²SCAN+rVV10, from the harmonic vibrations at Γ and the Born charges, with the response to a field in r²SCAN", "program": "dft", "known_error": "In our tests of r²SCAN on 200 measured infrared and Raman lines of 41 crystals, half of the frequencies were within 1.6% and nine in ten within 7%, soft ones worst, but no intensity was compared with a measurement."}, "notes": ["By symmetry, the optical modes are 4Ag + 4B2g + 4B3g, seen in Raman spectra alone; and 5B1u + 5B2u + 5B3u, seen in infrared spectra alone.", "Only a few kinds of bond are examined in naming a mode's motion, so it may also stretch others.", "The lines are at their harmonic, transverse frequencies. Stability away from Γ wasn't calculated. Intensities are areas, averaged over directions and for a mole of the formula as it's written. A relative one has the largest as 100, and is null where symmetry forbids the line. Brackets give the direction of the field that is absorbed. Only the main shares of the kinetic energy are given.", "The remaining notes are on the crystal's structure and ground state.", "The gap in r²SCAN+rVV10 is typically 20 to 30% too narrow, by our tests."], "structure": {"cell": {"a": 4.548, "b": 6.44, "c": 22.755}, "sites": [["Ba", "2a", 0, 0, 0], ["Ba", "4i", 0, 0, 0.1993], ["Ba", "4i", 0, 0, 0.3964], ["Se", "2d", 0.5, 0, 0.5], ["S", "4j", 0.5, 0, 0.1005], ["S", "4j", 0.5, 0, 0.2984]], "relaxed_in": "r²SCAN+rVV10", "starting_structure": "a calculated one from the Alexandria database"}, "values": {"infrared_active_lines": 15, "strongest_line_cm-1": 153, "its_intensity_km_per_mol": 850, "total_intensity_km_per_mol": 3351, "highest_polar_longitudinal_frequency_cm-1": 251, "lines": [{"frequency_cm-1": 56, "symmetry": "B2u (∥ b)", "relative_intensity": 0, "raman_active": false, "kinetic_energy": "Ba 75%, Se 18%"}, {"frequency_cm-1": 57, "symmetry": "B3g", "relative_intensity": null, "raman_active": true, "kinetic_energy": "Ba 89%"}, {"frequency_cm-1": 64, "symmetry": "B3u (∥ a)", "relative_intensity": 0, "raman_active": false, "kinetic_energy": "Ba 91%"}, {"frequency_cm-1": 69, "symmetry": "B3u (∥ a)", "relative_intensity": 0, "raman_active": false, "kinetic_energy": "Ba 86%"}, {"frequency_cm-1": 70, "symmetry": "B2g", "relative_intensity": null, "raman_active": true, "kinetic_energy": "Ba 96%"}, {"frequency_cm-1": 74, "symmetry": "B2g", "relative_intensity": null, "raman_active": true, "kinetic_energy": "Ba 93%"}, {"frequency_cm-1": 84, "symmetry": "B1u (∥ c)", "relative_intensity": 2, "raman_active": false, "kinetic_energy": "Ba 80%, Se 18%"}, {"frequency_cm-1": 88, "symmetry": "Ag", "relative_intensity": null, "raman_active": true, "kinetic_energy": "Ba 94%"}, {"frequency_cm-1": 92, "symmetry": "B2u (∥ b)", "relative_intensity": 2, "raman_active": false, "kinetic_energy": "Ba 86%"}, {"frequency_cm-1": 98, "symmetry": "B3g", "relative_intensity": null, "raman_active": true, "kinetic_energy": "Ba 97%"}, {"frequency_cm-1": 101, "symmetry": "B1u (∥ c)", "relative_intensity": 0, "raman_active": false, "kinetic_energy": "Ba 84%"}, {"frequency_cm-1": 105, "symmetry": "Ag", "relative_intensity": null, "raman_active": true, "kinetic_energy": "Ba 90%"}, {"frequency_cm-1": 114, "symmetry": "B3u (∥ a)", "relative_intensity": 16, "raman_active": false, "kinetic_energy": "Se 72%, Ba 28%", "motion": "stretches Ba–Se"}, {"frequency_cm-1": 131, "symmetry": "B1u (∥ c)", "relative_intensity": 55, "raman_active": false, "kinetic_energy": "Se 49%, Ba 38%", "motion": "stretches Ba–Se"}, {"frequency_cm-1": 140, "symmetry": "B2u (∥ b)", "relative_intensity": 61, "raman_active": false, "kinetic_energy": "Se 47%, Ba 39%", "motion": "stretches Ba–Se"}, {"frequency_cm-1": 148, "symmetry": "B2u (∥ b)", "relative_intensity": 62, "raman_active": false, "kinetic_energy": "S 71%, Ba 18%", "motion": "stretches Ba–S"}, {"frequency_cm-1": 153, "symmetry": "B3u (∥ a)", "relative_intensity": 100, "raman_active": false, "kinetic_energy": "S 85%", "motion": "stretches Ba–S"}, {"frequency_cm-1": 157, "symmetry": "B3g", "relative_intensity": null, "raman_active": true, "kinetic_energy": "S 89%", "motion": "stretches Ba–S"}, {"frequency_cm-1": 162, "symmetry": "B2g", "relative_intensity": null, "raman_active": true, "kinetic_energy": "S 94%", "motion": "stretches Ba–S"}, {"frequency_cm-1": 162, "symmetry": "B1u (∥ c)", "relative_intensity": 69, "raman_active": false, "kinetic_energy": "S 79%", "motion": "stretches Ba–S"}, {"frequency_cm-1": 165, "symmetry": "B2u (∥ b)", "relative_intensity": 5, "raman_active": false, "kinetic_energy": "S 92%", "motion": "stretches Ba–S"}, {"frequency_cm-1": 166, "symmetry": "B3u (∥ a)", "relative_intensity": 15, "raman_active": false, "kinetic_energy": "S 95%", "motion": "stretches Ba–S"}, {"frequency_cm-1": 169, "symmetry": "B2g", "relative_intensity": null, "raman_active": true, "kinetic_energy": "S 95%", "motion": "stretches Ba–S"}, {"frequency_cm-1": 173, "symmetry": "B3g", "relative_intensity": null, "raman_active": true, "kinetic_energy": "S 97%", "motion": "stretches Ba–S"}, {"frequency_cm-1": 182, "symmetry": "Ag", "relative_intensity": null, "raman_active": true, "kinetic_energy": "S 94%", "motion": "stretches Ba–S"}, {"frequency_cm-1": 215, "symmetry": "B1u (∥ c)", "relative_intensity": 7, "raman_active": false, "kinetic_energy": "S 87%", "motion": "stretches Ba–S"}, {"frequency_cm-1": 231, "symmetry": "Ag", "relative_intensity": null, "raman_active": true, "kinetic_energy": "S 91%", "motion": "stretches Ba–S"}]}, "ground_state": {"method": "r²SCAN+rVV10", "program": "dft", "energy_above_hull_meV_per_atom": 4, "magnetic_order": "none"}, "notes_on_the_results": {"notes": ["The Born charges, as means over directions and each element's atoms, are 2.56 for Ba, −2.48 for Se and −2.58 for S."]}, "run_times": {"this_property": ["r²SCAN+rVV10 finite-difference Γ-point phonons with their ground state (10 atoms, 48 k-points): 40 s on 16 vCPUs (AMD EPYC).", "r²SCAN DFPT permittivity and Born charges with their ground state (10 atoms, 48 k-points, further k-points of its own for the field's response): 20 s on 16 vCPUs (AMD EPYC).", "Together these used 16 vCPU-minutes."]}}